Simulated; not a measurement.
{"formula": "Ti2PdAu", "space_group": "P4/mmm", "property": "magnetic moments under pressure", "method": {"name": "r²SCAN, from cells of slightly less and more volume with the shape and atoms relaxed, at 0 K", "program": "dft", "known_error": "In our tests of r²SCAN on three strongly magnetic metals, the net moment's fall with pressure was within 12% of the measured one in two of them, but three times too small in YFe₂, and in 29 crystals whose d ln m/d ln V was 1 or more, another meta-GGA found no magnetic order in half, and typically differed by a factor of two in the rest."}, "notes": ["The values leave out spin–orbit coupling.", "The remaining notes are on the crystal's structure and ground state.", "r²SCAN can give a metal moments that are too large, or that the real one lacks, and can choose the wrong order."], "values": {"log_moment_slope_with_log_volume": 0.89, "hydrostatic_bulk_modulus_GPa": 153}, "structure": {"cell": {"a": 4.009, "c": 3.998}, "sites": [["Ti", "2e", 0, 0.5, 0.5], ["Pd", "1a", 0, 0, 0], ["Au", "1c", 0.5, 0.5, 0]], "relaxed_in": "r²SCAN", "starting_structure": "a calculated one from the Alexandria database"}, "ground_state": {"method": "r²SCAN", "program": "dft", "energy_above_hull_meV_per_atom": 45, "magnetic_order": "antiferromagnetic"}, "notes_on_the_results": {"notes": ["With 2% less and more volume (steps of 0.02 in ln V), and the shape and atoms relaxed, in the same magnetic order, the pressure changes by +3.22 and −2.90 GPa, which is a bulk modulus of 153 GPa. Each 1% of volume changes a by 0.42% and c by 0.15%.", "The integral of the spin density's size, which is 0.48 μB per atom, changes by −1.73% when squeezed and by +1.82% when stretched, so d ln m/d ln V is 0.89."]}, "run_times": {"this_property": ["r²SCAN relaxation in a fixed cell, 7 runs (8 atoms, 648 k-points, spin-polarised, 1 step): 9 to 22 s each on 16 vCPUs, summing to 1.8 min."]}}